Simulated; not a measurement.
{"material": "Sb(0001) on K-ended KMgF₃(001) (cubic perovskite structure)", "family": "metal films on oxides and halides", "design": {"metal": "Sb(0001)", "substrate": "KMgF3(001):K"}, "interface": "Sb(0001) on K-ended KMgF₃(001) (cubic perovskite structure)", "metal_structure": "α-arsenic", "model": "A clean film on a clean face, at 0 K. It is strained to a common cell with at least six of its atoms to a layer, and never to a smaller one or a multiple of that, even where the two lattices match, so it usually meets the face at many different sites. The work of adhesion is the work to part them, or twice the metal's surface energy if that is less. The contact angle follows from it by the Young–Dupré equation.", "method": "r²SCAN+rVV10 with PAW, in the DFT code. The learned potential PET-MAD searched for the face's reconstruction and the film's placing, and DFT relaxed the lowest that it found, with the ceramic's lower half held and the film's outer layers rigid. There is no dipole correction. Each material's crystal, the ceramic's surface energy and the metal's were calculated once beforehand, and aren't among this design's timed runs. The crystals are from the DFT code, and a surface energy whose method isn't given above is from the DFT code.", "check_against_measurements": {"summary": "The work of adhesion was compared with published wetting, mostly read at second hand (Harding 1970, Ogino 1973, Li 1992, Gladkikh 2015, and others). Nearly all is of liquid drops, whose works were divided by 0.78, the median ratio of the liquids' measured tensions to the calculated surface energies. On 46 pairs, changes were 0.73 J/m² off, against 0.84 for predicting none, but changes of substrate alone were no better than predicting none, and Fe, Co and Ni on silica came out about 1 J/m² too low. So the least change is supported only for a change of metal. A single contact angle, fitted to all pairs, does better, at 0.60. Pairs that reacted in the laboratory were left out, though some are allowed here, such as Ti on MgO. The angle was not scored, and the height and the barrier are unchecked. Three pairs that were found later, on Y₂O₃ and BaTiO₃, were missed by 0.4 to 0.6 J/m², and leave those figures nearly as they are. Only 16 of the listed crystals were compared, so the rest are unchecked, as are films of Sb, Bi and compounds.", "properties": {"work of adhesion": {"bar": "missed, with an error in a change of 0.73 J/m² where at most 0.45 was allowed, and 73% of signs right where 80% were needed", "least_change_taken_as_resolved": "0.8 J/m²"}}, "failed": {"a work of adhesion's change between two substrates": "an error in a change of 0.68 J/m², against a bar of 0.45 and 0.60 for predicting no change"}}, "known_limit": "The work to part is the strained film's, while the metal's surface energy is the unstrained one. The contact angle, the cap on the work of adhesion and any interface energy therefore mix the two, and may be biased where the strain changes the film's area by over 5%, as it does in this cell. The size of that bias wasn't calculated.", "warnings": ["This face's ending names its highest atoms, or an ionic crystal's highest cation, which needn't make up its whole outer plane."], "work_of_adhesion_J_per_m2": 0.17, "work_to_part_J_per_m2": 0.17, "work_to_part_before_sides_relax_J_per_m2": 0.17, "work_to_part_by_PET_MAD_J_per_m2": 0.11, "given_back_as_sides_relax_J_per_m2": {"film": 0.0, "ceramic": 0.0}, "contact_angle_degrees": null, "metal_surface_energy_J_per_m2": 0.3, "ceramic_surface_energy_mean_of_both_faces_J_per_m2": 0.71, "first_layer_above_highest_ceramic_atom_angstrom": 3.44, "first_layer_to_nearest_ceramic_atom": {"Sb–K": {"least_angstrom": 3.6, "mean_angstrom": 3.73, "film_atoms": 7, "film_atoms_near_the_least": 7, "near_means_within_angstrom": 0.35}, "Sb–F": {"least_angstrom": 3.82, "mean_angstrom": 4.0, "film_atoms": 7, "film_atoms_near_the_least": 6, "near_means_within_angstrom": 0.35}, "Sb–Mg": {"least_angstrom": 5.65, "mean_angstrom": 5.78, "film_atoms": 7, "film_atoms_near_the_least": 6, "near_means_within_angstrom": 0.35}}, "in_the_top_angstrom_of_a_cell_of_the_bare_face": "1 F and 1 K", "area_angstrom2": 125.6, "film_principal_strains": [0.0571, 0.0463], "angle_as_laid_between_film_shortest_in_plane_bond_and_face_shortest_repeat_degrees": 0.0, "k_mesh": [3, 2, 1], "electron_barrier_with_HSE06_edges_eV": 5.9, "ceramic_HSE06_gap_on_its_mesh_eV": 9.71, "barrier_range_over_the_middle_atoms_eV": 0.15, "barrier_definition": "The bulk's HSE06 conduction edge, lined up on the electrostatic potential at the slab's middle atoms, less the slab's r²SCAN+rVV10 Fermi level. The range is the span of those atoms' line-ups. That span is between single sites of a thin, relaxed slab, and isn't the mean's error. In 173 test designs the innermost atoms alone moved the mean by at most about 0.25 eV.", "crystals": ["KMgF₃ is indexed in Pm-3m, with a = 3.962 Å, as DFT relaxed it. It started from the Crystallography Open Database's entry 9006966, which PET-MAD relaxed first.", "Sb is indexed in R-3m, with a = 4.328 Å, c = 11.344 Å, as DFT relaxed it. It started from the Crystallography Open Database's entry 9009655, which PET-MAD relaxed first."], "structure_relaxed_by_PET_MAD": {"cell_angstrom": [[-7.924, 0.0, 0.0], [-3.962, -15.849, 0.0], [0.0, 0.0, 33.657]], "elements": ["K", "K", "K", "K", "K", "K", "K", "K", "F", "F", "F", "F", "F", "F", "F", "F", "Mg", "Mg", "Mg", "Mg", "Mg", "Mg", "Mg", "Mg", "F", "F", "F", "F", "F", "F", "F", "F", "F", "F", "F", "F", "F", "F", "F", "F", "K", "K", "K", "K", "K", "K", "K", "K", "F", "F", "F", "F", "F", "F", "F", "F", "Mg", "Mg", "Mg", "Mg", "Mg", "Mg", "Mg", "Mg", "F", "F", "F", "F", "F", "F", "F", "F", "F", "F", "F", "F", "F", "F", "F", "F", "K", "K", "K", "K", "K", "K", "K", "K", "F", "F", "F", "F", "F", "F", "F", "F", "Mg", "Mg", "Mg", "Mg", "Mg", "Mg", "Mg", "Mg", "F", "F", "F", "F", "F", "F", "F", "F", "F", "F", "F", "F", "F", "F", "F", "F", "Sb", "Sb", "Sb", "Sb", "Sb", "Sb", "Sb", "Sb", "Sb", "Sb", "Sb", "Sb", "Sb", "Sb", "Sb", "Sb", "Sb", "Sb", "Sb", "Sb", "Sb", "Sb", "Sb", "Sb", "Sb", "Sb", "Sb", "Sb", "Sb", "Sb", "Sb", "Sb", "Sb", "Sb", "Sb", "Sb", "Sb", "Sb", "Sb", "Sb", "Sb", "Sb"], "positions_angstrom": [[-7.922, -11.886, 15.446], [-7.921, -7.928, 15.458], [-7.92, -3.964, 15.468], [-3.957, -11.886, 15.471], [-3.958, -7.919, 15.464], [-3.959, -3.963, 15.446], [-3.96, -0.001, 15.447], [-7.92, -0.002, 15.477], [-5.937, -13.867, 15.494], [-5.937, -9.902, 15.493], [-5.934, -5.938, 15.49], [-9.896, -13.868, 15.487], [-9.897, -9.908, 15.492], [-1.974, -5.944, 15.491], [-1.975, -1.981, 15.493], [-5.932, -1.98, 15.487], [-5.938, -13.867, 13.527], [-5.938, -9.904, 13.527], [-5.939, -5.942, 13.525], [-9.901, -13.868, 13.524], [-9.902, -9.905, 13.526], [-1.976, -5.943, 13.525], [-1.976, -1.98, 13.526], [-5.939, -1.98, 13.524], [-7.92, -13.868, 13.486], [-7.92, -9.906, 13.49], [-7.92, -5.943, 13.494], [-3.958, -13.869, 13.497], [-3.958, -9.906, 13.496], [-3.958, -5.944, 13.49], [-3.957, -1.982, 13.486], [-7.92, -1.98, 13.497], [-5.938, -11.886, 13.495], [-5.94, -7.924, 13.494], [-5.941, -3.961, 13.491], [-9.904, -11.887, 13.492], [-1.978, -7.925, 13.494], [-1.976, -3.962, 13.494], [-1.976, -0.0, 13.496], [-5.942, -0.0, 13.492], [-7.921, -11.889, 11.533], [-7.921, -7.926, 11.534], [-7.921, -3.963, 11.535], [-3.96, -11.889, 11.536], [-3.959, -7.926, 11.534], [-3.959, -3.962, 11.532], [-3.959, -0.001, 11.533], [0.003, -0.001, 11.536], [-5.94, -13.867, 11.515], [-5.941, -9.906, 11.515], [-5.942, -5.943, 11.514], [-9.906, -13.867, 11.514], [-9.905, -9.905, 11.514], [-1.979, -5.943, 11.514], [-1.977, -1.981, 11.515], [-5.944, -1.981, 11.514], [-5.943, -13.868, 9.528], [-5.943, -9.905, 9.528], [-5.943, -5.943, 9.528], [-9.905, -13.868, 9.528], [-9.905, -9.905, 9.528], [-1.981, -5.943, 9.528], [-1.981, -1.981, 9.528], [-5.943, -1.981, 9.528], [-7.924, -13.868, 9.528], [-7.924, -9.905, 9.528], [-7.924, -5.943, 9.528], [-3.962, -13.868, 9.528], [-3.962, -9.905, 9.528], [-3.962, -5.943, 9.528], [-3.962, -1.981, 9.528], [-7.924, -1.981, 9.528], [-5.943, -11.886, 9.528], [-5.943, -7.924, 9.528], [-5.943, -3.962, 9.528], [-9.905, -11.886, 9.528], [-1.981, -7.924, 9.528], [-1.981, -3.962, 9.528], [-1.981, 0.0, 9.528], [-5.943, 0.0, 9.528], [-7.924, -11.886, 7.5], [-7.924, -7.924, 7.5], [-7.924, -3.962, 7.5], [-3.962, -11.886, 7.5], [-3.962, -7.924, 7.5], [-3.962, -3.962, 7.5], [-3.962, 0.0, 7.5], [-7.924, 0.0, 7.5], [-5.943, -13.868, 7.549], [-5.943, -9.906, 7.549], [-5.943, -5.943, 7.549], [-9.905, -13.868, 7.549], [-9.905, -9.906, 7.549], [-1.981, -5.943, 7.549], [-1.981, -1.981, 7.549], [-5.943, -1.981, 7.549], [-5.943, -13.868, 5.614], [-5.943, -9.906, 5.614], [-5.943, -5.943, 5.614], [-9.905, -13.868, 5.614], [-9.905, -9.906, 5.614], [-1.981, -5.943, 5.614], [-1.981, -1.981, 5.614], [-5.943, -1.981, 5.614], [-7.924, -13.868, 5.5], [-7.924, -9.906, 5.5], [-7.924, -5.943, 5.5], [-3.962, -13.868, 5.5], [-3.962, -9.906, 5.5], [-3.962, -5.943, 5.5], [-3.962, -1.981, 5.5], [-7.924, -1.981, 5.5], [-5.943, -11.886, 5.5], [-5.943, -7.924, 5.5], [-5.943, -3.962, 5.5], [-9.905, -11.886, 5.5], [-9.905, -7.924, 5.5], [-1.981, -3.962, 5.5], [-1.981, -0.0, 5.5], [-5.943, -0.0, 5.5], [-11.66, -4.575, 19.239], [-7.691, -2.309, 19.224], [-11.659, -0.047, 19.249], [-11.657, -9.104, 19.235], [-15.619, -6.841, 19.233], [-11.652, -13.634, 19.226], [-15.62, -11.37, 19.242], [-9.019, -4.568, 20.624], [-12.987, -2.314, 20.632], [-9.014, -0.047, 20.626], [-9.025, -9.102, 20.63], [-12.987, -6.84, 20.631], [-16.949, -13.628, 20.634], [-12.98, -11.373, 20.627], [-14.315, -4.581, 22.865], [-10.353, -2.317, 22.865], [-6.391, -0.052, 22.865], [-14.315, -9.109, 22.865], [-10.353, -6.845, 22.865], [-14.315, -13.637, 22.865], [-10.353, -11.373, 22.865], [-11.674, -4.581, 24.376], [-7.712, -2.317, 24.376], [-11.674, -0.052, 24.376], [-11.674, -9.109, 24.376], [-15.636, -6.845, 24.376], [-11.674, -13.637, 24.376], [-15.636, -11.373, 24.376], [-9.033, -4.581, 26.647], [-12.995, -2.317, 26.647], [-9.033, -0.053, 26.647], [-9.033, -9.109, 26.647], [-12.995, -6.845, 26.647], [-16.957, -13.637, 26.647], [-12.995, -11.373, 26.647], [-14.315, -4.581, 28.157], [-10.353, -2.317, 28.157], [-6.391, -0.052, 28.157], [-14.315, -9.109, 28.157], [-10.353, -6.845, 28.157], [-14.315, -13.637, 28.157], [-10.353, -11.373, 28.157]]}, "structure_relaxed_by_DFT": {"cell_angstrom": [[-7.924, 0.0, 0.0], [-3.962, -15.849, 0.0], [0.0, 0.0, 33.657]], "elements": ["K", "K", "K", "K", "K", "K", "K", "K", "F", "F", "F", "F", "F", "F", "F", "F", "Mg", "Mg", "Mg", "Mg", "Mg", "Mg", "Mg", "Mg", "F", "F", "F", "F", "F", "F", "F", "F", "F", "F", "F", "F", "F", "F", "F", "F", "K", "K", "K", "K", "K", "K", "K", "K", "F", "F", "F", "F", "F", "F", "F", "F", "Mg", "Mg", "Mg", "Mg", "Mg", "Mg", "Mg", "Mg", "F", "F", "F", "F", "F", "F", "F", "F", "F", "F", "F", "F", "F", "F", "F", "F", "K", "K", "K", "K", "K", "K", "K", "K", "F", "F", "F", "F", "F", "F", "F", "F", "Mg", "Mg", "Mg", "Mg", "Mg", "Mg", "Mg", "Mg", "F", "F", "F", "F", "F", "F", "F", "F", "F", "F", "F", "F", "F", "F", "F", "F", "Sb", "Sb", "Sb", "Sb", "Sb", "Sb", "Sb", "Sb", "Sb", "Sb", "Sb", "Sb", "Sb", "Sb", "Sb", "Sb", "Sb", "Sb", "Sb", "Sb", "Sb", "Sb", "Sb", "Sb", "Sb", "Sb", "Sb", "Sb", "Sb", "Sb", "Sb", "Sb", "Sb", "Sb", "Sb", "Sb", "Sb", "Sb", "Sb", "Sb", "Sb", "Sb"], "positions_angstrom": [[-7.935, -11.899, 15.354], [-7.935, -7.943, 15.376], [-7.935, -3.977, 15.405], [-3.973, -11.874, 15.408], [-3.973, -7.906, 15.384], [-3.972, -3.947, 15.359], [-3.972, 0.002, 15.347], [-7.935, -0.001, 15.418], [-5.951, -13.867, 15.476], [-5.949, -9.903, 15.475], [-5.946, -5.939, 15.475], [-9.905, -13.869, 15.473], [-9.91, -9.911, 15.47], [-1.986, -5.947, 15.476], [-1.988, -1.982, 15.476], [-5.944, -1.979, 15.474], [-5.944, -13.867, 13.507], [-5.946, -9.905, 13.506], [-5.95, -5.942, 13.506], [-9.914, -13.868, 13.505], [-9.913, -9.906, 13.504], [-1.985, -5.944, 13.506], [-1.982, -1.981, 13.507], [-5.952, -1.98, 13.505], [-7.929, -13.868, 13.466], [-7.929, -9.908, 13.47], [-7.929, -5.945, 13.478], [-3.967, -13.867, 13.483], [-3.968, -9.903, 13.477], [-3.967, -5.941, 13.472], [-3.966, -1.98, 13.467], [-7.929, -1.982, 13.483], [-5.945, -11.886, 13.476], [-5.949, -7.924, 13.476], [-5.952, -3.961, 13.474], [-9.914, -11.888, 13.472], [-1.987, -7.925, 13.475], [-1.983, -3.963, 13.476], [-1.982, -0.0, 13.476], [-5.953, 0.0, 13.474], [-7.926, -11.887, 11.501], [-7.927, -7.924, 11.502], [-7.927, -3.962, 11.504], [-3.965, -11.886, 11.504], [-3.965, -7.924, 11.503], [-3.964, -3.962, 11.501], [-3.964, -0.0, 11.5], [-0.003, -0.0, 11.504], [-5.943, -13.867, 11.509], [-5.945, -9.905, 11.508], [-5.946, -5.943, 11.508], [-9.91, -13.868, 11.508], [-9.909, -9.905, 11.508], [-1.983, -5.943, 11.509], [-1.981, -1.981, 11.509], [-5.948, -1.981, 11.508], [-5.943, -13.868, 9.528], [-5.943, -9.905, 9.528], [-5.943, -5.943, 9.528], [-9.905, -13.868, 9.528], [-9.905, -9.905, 9.528], [-1.981, -5.943, 9.528], [-1.981, -1.981, 9.528], [-5.943, -1.981, 9.528], [-7.924, -13.868, 9.528], [-7.924, -9.905, 9.528], [-7.924, -5.943, 9.528], [-3.962, -13.868, 9.528], [-3.962, -9.905, 9.528], [-3.962, -5.943, 9.528], [-3.962, -1.981, 9.528], [-7.924, -1.981, 9.528], [-5.943, -11.886, 9.528], [-5.943, -7.924, 9.528], [-5.943, -3.962, 9.528], [-9.905, -11.886, 9.528], [-1.981, -7.924, 9.528], [-1.981, -3.962, 9.528], [-1.981, 0.0, 9.528], [-5.943, 0.0, 9.528], [-7.924, -11.886, 7.5], [-7.924, -7.924, 7.5], [-7.924, -3.962, 7.5], [-3.962, -11.886, 7.5], [-3.962, -7.924, 7.5], [-3.962, -3.962, 7.5], [-3.962, 0.0, 7.5], [-7.924, 0.0, 7.5], [-5.943, -13.868, 7.549], [-5.943, -9.906, 7.549], [-5.943, -5.943, 7.549], [-9.905, -13.868, 7.549], [-9.905, -9.906, 7.549], [-1.981, -5.943, 7.549], [-1.981, -1.981, 7.549], [-5.943, -1.981, 7.549], [-5.943, -13.868, 5.614], [-5.943, -9.906, 5.614], [-5.943, -5.943, 5.614], [-9.905, -13.868, 5.614], [-9.905, -9.906, 5.614], [-1.981, -5.943, 5.614], [-1.981, -1.981, 5.614], [-5.943, -1.981, 5.614], [-7.924, -13.868, 5.5], [-7.924, -9.906, 5.5], [-7.924, -5.943, 5.5], [-3.962, -13.868, 5.5], [-3.962, -9.906, 5.5], [-3.962, -5.943, 5.5], [-3.962, -1.981, 5.5], [-7.924, -1.981, 5.5], [-5.943, -11.886, 5.5], [-5.943, -7.924, 5.5], [-5.943, -3.962, 5.5], [-9.905, -11.886, 5.5], [-9.905, -7.924, 5.5], [-1.981, -3.962, 5.5], [-1.981, -0.0, 5.5], [-5.943, -0.0, 5.5], [-11.612, -4.594, 18.926], [-7.643, -2.312, 18.888], [-11.614, -0.055, 18.937], [-11.606, -9.123, 18.906], [-15.571, -6.834, 18.909], [-11.605, -13.643, 18.886], [-15.574, -11.365, 18.932], [-8.964, -4.571, 20.33], [-12.937, -2.325, 20.337], [-8.96, -0.053, 20.326], [-8.969, -9.097, 20.341], [-12.931, -6.86, 20.335], [-16.9, -13.634, 20.339], [-12.924, -11.385, 20.33], [-14.298, -4.578, 22.524], [-10.335, -2.314, 22.524], [-6.373, -0.05, 22.524], [-14.298, -9.106, 22.524], [-10.335, -6.842, 22.524], [-14.298, -13.634, 22.524], [-10.335, -11.37, 22.524], [-11.656, -4.578, 24.034], [-7.694, -2.314, 24.034], [-11.656, -0.05, 24.034], [-11.656, -9.106, 24.034], [-15.618, -6.842, 24.034], [-11.656, -13.634, 24.034], [-15.618, -11.37, 24.034], [-9.015, -4.578, 26.305], [-12.977, -2.314, 26.305], [-9.015, -0.05, 26.305], [-9.015, -9.106, 26.305], [-12.977, -6.842, 26.305], [-16.939, -13.634, 26.305], [-12.977, -11.37, 26.305], [-14.298, -4.578, 27.815], [-10.335, -2.314, 27.815], [-6.373, -0.05, 27.815], [-14.298, -9.106, 27.815], [-10.335, -6.842, 27.815], [-14.298, -13.634, 27.815], [-10.335, -11.37, 27.815]]}, "notes_on_the_results": {"why_null": "Values of contact_angle_degrees that aren't known to be sound are left out."}, "run_times": ["search of a film's placings with PET-MAD (162 atoms): 123 s on 16 vCPUs (AMD EPYC).", "r²SCAN+rVV10 relaxation of a slab, 5 runs (42 to 162 atoms): 30 to 238 s each on 16 vCPUs (AMD EPYC, Intel Xeon).", "r²SCAN+rVV10 relaxation of a joined cell (162 atoms): 345 s on 32 vCPUs (AMD EPYC).", "r²SCAN+rVV10 relaxation of a bare slab, 2 runs (120 atoms): 120 to 139 s each on 16 vCPUs (AMD EPYC).", "r²SCAN+rVV10 relaxation of a bare film in the DFT code, 2 runs (42 atoms): 47 to 59 s each on 16 vCPUs (AMD EPYC).", "r²SCAN+rVV10 single point of a crystal (5 atoms): 4 s on 16 vCPUs (AMD EPYC).", "HSE06 single point of a crystal (5 atoms): 10 s on 16 vCPUs (AMD EPYC).", "r²SCAN+rVV10 single point of a joined cell (162 atoms): 73 s on 32 vCPUs (AMD EPYC)."]}